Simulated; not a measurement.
{"formula": "CaEuAu2Ge2", "space_group": "Imm2", "property": "magnetic ground state among collinear orders", "method": {"name": "r²SCAN", "program": "dft", "known_error": "On compounds whose moments are Eu's in our tests, it told rightly whether a magnet has a net moment or is an antiferromagnet in 40 of 65, gave a net moment to 25 of the 51 antiferromagnets, and gave moments to all 6 that have no magnetic order. Its competing phases and elements may have used any of our builds. Put on one zero, their energies agreed within 0.13 meV per atom in nine of ten, but about one magnetic run in fifty ended in another state."}, "notes": ["The moments are spins alone, and a site's is that within a sphere whose radius is about 0.4 of its atom's shortest bond.", "The values with spin–orbit coupling rest on a further run, with no atom moved and the spins started along c. All the others leave it out.", "The polarisation is averaged over about 0.1 eV.", "Eu's filled 4f levels lie too high, and can add states of one spin at the Fermi level, so the polarisation may be far too large.", "r²SCAN puts Eu's filled 4f levels too high, which narrows the gap of a compound of divalent Eu or closes it, and its volume can be 5% too small.", "r²SCAN can choose the wrong magnetic order in a metal."], "caution": "Some of these results are doubtful; see the notes after them.", "structure": {"cell": {"a": 4.556, "b": 7.245, "c": 7.874}, "sites": [["Ca", "2a", 0, 0, 0], ["Eu", "2b", 0, 0.5, 0.0671], ["Au", "4d", 0, 0.2243, 0.3688], ["Ge", "4d", 0, 0.311, 0.6986]], "relaxed_in": "r²SCAN", "starting_structure": "a calculated one, made by putting other elements into a structure from the Materials Project or the Crystallography Open Database and relaxing it with the learned potential PET-OMat"}, "values": {"magnetic_order": "ferromagnetic", "kind_of_order_is_decided_in_this_method": true, "net_moment_μB_per_formula_unit": 7.15, "magnetisation_T": 0.64, "site_moments_μB": {"Eu": 6.82}, "spin_polarisation_at_fermi_level_percent": 54, "with_spin_orbit": {"sizes_of_spin_moments_μB": {"Eu": 6.78}, "net_spin_moment_μB_per_formula_unit": 7.13}, "without_it_on_the_same_k_points": {"sizes_of_spin_moments_μB": {"Eu": 6.82}, "net_spin_moment_μB_per_formula_unit": 7.17}, "list_of_orders": [{"order": "parallel spins", "energy_meV_per_magnetic_atom": 0}, {"order": "spins opposed in half of the Eu–Eu pairs at 4.56 Å, 1/4 at 5.81 Å and none at 7.24 Å", "energy_meV_per_magnetic_atom": 8.1}, {"order": "spins opposed in all of the Eu–Eu pairs at 4.56 Å, half at 5.81 Å and none at 7.24 Å", "energy_meV_per_magnetic_atom": 16.7}, {"order": "spins opposed in none of the Eu–Eu pairs at 4.56 Å, half at 5.81 Å and all at 7.24 Å", "energy_meV_per_magnetic_atom": 20}]}, "ground_state": {"method": "r²SCAN", "program": "dft", "energy_above_hull_meV_per_atom": 7}, "notes_on_the_results": {"notes": ["By their coarse meshes of k-points, the list's energies can be several meV off.", "This is the lowest state found from six collinear starts. The list's distances and energies, per Eu, are from rougher runs with fewer k-points, on the structure relaxed from parallel spins. With the two compared states relaxed and with the full k-points, the best other state of short period (spins opposed in all of the pairs at 4.56 Å, half at 5.81 Å and none at 7.24 Å) lies 15.7 meV per Eu higher. An order that turns over less often, as with two layers up and two down, or unevenly, as with one spin in four, lies closer to parallel spins, at +7.2 meV per Eu with the full k-points, but isn't counted as the best other state. The list leaves out further states, from +21 up."]}}